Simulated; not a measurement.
{"formula": "Hf5Fe4Zn", "space_group": "P4/mmm", "property": "relaxed structure and formation energy", "method": {"name": "r²SCAN", "program": "our DFT code", "known_error": "On magnetic metals in our tests, it missed measured formation enthalpies by 0.08 eV per atom and volumes by 2% on average. Its competing phases and elements may have used any of our builds. Put on one zero, their energies agreed within 0.13 meV per atom in nine of ten, but about one magnetic run in fifty ended in another state."}, "notes": ["A learned potential took the relaxation's first steps, and DFT finished it. No distortion of lower symmetry was looked for, except any that an order of spins or orbitals brings, so the crystal may be unstable against one.", "The values with spin–orbit coupling rest on a further run, with no atom moved and the spins started along c. All the others leave it out. In our tests on six compounds, our DFT code and VASP differed by 0.01 eV per atom on average in the coupling's effect on the formation energy.", "The hull is built from a list of measured and predicted phases of these elements, in the same method. Most of those were relaxed by a learned potential and then loosely by DFT, which in a few left the potential's cell as it was.", "In our tests the cohesive energies of 22 transition metals missed by 0.4 eV per atom on average, and a compound carries its elements' errors in proportion.", "The states at the Fermi level are averaged over about 0.1 eV.", "A label such as Hf1 counts that element's sites, in the structure's order.", "The formation energy is relative to hcp Hf, ferromagnetic bcc Fe and hcp Zn.", "Our list of phases has no other structure of this formula, so none was compared.", "r²SCAN puts the magnetic metals Cr, Fe and Co too low in energy beside many of their compounds, so one that has been made can seem unstable, most of all where that element is among its competing phases. In our tests, the formation energies of CoSb, Co₂P, Zr₂Co, HfCo₂, FeGe, FeSi and Cr₃Si lay about 0.1 to 0.2 eV per atom above measured ones, but those of Pt's alloys with Cr or Fe (CrPt₃, FePt, FePt₃ and Fe₃Pt) lay about as far below.", "r²SCAN can give a metal moments that are too large, or that the real one lacks, and can choose the wrong order."], "values": {"formation_energy_eV_per_atom": -0.156, "energy_above_hull_meV_per_atom": 59, "cohesive_energy_eV_per_atom": 5.35, "band_gap_eV": 0.0, "states_at_fermi_level_per_eV_per_atom": 0.44, "unenhanced_sommerfeld_coefficient_mJ_per_K2_per_mol_of_atoms": 1.04, "density_g_per_cm3": 12.26, "volume_Å3_per_atom": 15.99, "magnetic_order": "antiferromagnetic", "kind_of_order_is_decided_in_this_method": true, "net_moment_μB_per_formula_unit": 0.0, "formation_energy_with_spin_orbit_eV_per_atom": -0.166, "band_gap_with_spin_orbit_eV": 0.0, "states_at_fermi_level_with_spin_orbit_per_eV_per_atom": 0.42, "dimensions_of_bonding": 3, "is_polar": false, "nearest_neighbours_Å": {"Hf–Fe": 2.69, "Hf–Zn": 2.85}, "neighbours": {"Hf1": "8 Fe at 2.73 Å and 6 Hf (2 at 3.09 and 4 at 3.17 Å)", "Hf2": "8 Fe (4 at 2.72 and 4 at 2.76 Å) and 6 Hf (2 at 3.09 and 4 at 3.17 Å)", "Hf3": "4 Fe at 2.69 Å, 4 Zn at 2.85 Å and 6 Hf (1 at 3.09, 4 at 3.17 and 1 at 3.52 Å)", "Fe1": "8 Hf (4 at 2.72 and 4 at 2.73 Å) and 6 Fe (1 at 3.11, 1 at 3.14 and 4 at 3.17 Å)", "Fe2": "8 Hf (4 at 2.69 and 4 at 2.76 Å), 5 Fe (1 at 3.14 and 4 at 3.17 Å) and 1 Zn at 3.24 Å", "Zn": "8 Hf at 2.85 Å, 4 Zn at 3.17 Å and 2 Fe at 3.24 Å"}, "lowest_mixture_of_other_formulas": [{"formula": "HfFe2", "space_group": "Fd-3m", "share_of_atoms": 0.6, "formation_energy_eV_per_atom": -0.256, "structure_is_from": "the Materials Project"}, {"formula": "Hf2Zn", "space_group": "I4/mmm", "share_of_atoms": 0.3, "formation_energy_eV_per_atom": -0.202, "structure_is_from": "the Materials Project"}, {"formula": "Hf", "share_of_atoms": 0.1}], "energy_above_that_mixture_meV_per_atom": 59}, "structure": {"cell": {"a": 3.173, "c": 15.88}, "sites": [["Hf", "1a", 0, 0, 0], ["Hf", "2g", 0, 0, 0.1948], ["Hf", "2g", 0, 0, 0.3893], ["Fe", "2h", 0.5, 0.5, 0.098], ["Fe", "2h", 0.5, 0.5, 0.2959], ["Zn", "1d", 0.5, 0.5, 0.5]], "relaxed_in": "r²SCAN", "before_relaxation": {"source": "a calculated one from the Alexandria database", "space_group": "P4/mmm", "cell": {"a": 3.159, "c": 16.011}, "sites": [["Hf", "1a", 0, 0, 0], ["Hf", "2g", 0, 0, 0.1951], ["Hf", "2g", 0, 0, 0.3891], ["Fe", "2h", 0.5, 0.5, 0.0976], ["Fe", "2h", 0.5, 0.5, 0.294], ["Zn", "1d", 0.5, 0.5, 0.5]]}}, "run_times": {"relaxation_and_ground_state": ["The learned potential PET-OMat, first guess at the structure, which DFT may not use (10 atoms): 11 s on 4 vCPUs (AMD EPYC).", "Our DFT code, r²SCAN single point, 2 runs (10 atoms, spin-polarised): 74 s (288 k-points, light settings) and 4.5 min (50 k-points) on 4 vCPUs (AMD EPYC).", "Our DFT code, r²SCAN single point, 5 runs (20 atoms, 144 k-points, spin-polarised, light settings): 49 s to 4.2 min each on 16 vCPUs (AMD EPYC), summing to 10 min.", "Our DFT code, r²SCAN relaxation, 9 runs: from 15 s (10 atoms, 288 k-points, 5 steps) to 91 s (20 atoms, 288 k-points, spin-polarised, 4 steps) on 16 vCPUs (AMD EPYC), summing to 6.4 min.", "Our DFT code, r²SCAN single point, 10 runs (10 atoms, 288 k-points, light settings): from 15 s to 55 s (spin-polarised) on 4 vCPUs (AMD EPYC), summing to 5.8 min.", "Our DFT code, r²SCAN single point, 23 runs (spin-polarised): from 17 s (20 atoms, 144 k-points, light settings) to 58 s (20 atoms, 288 k-points) on 16 vCPUs (AMD EPYC), summing to 11 min.", "Our DFT code, r²SCAN single point with band energies (10 atoms, 576 k-points, bands at 162 k-points, spin-polarised): 46 s on 16 vCPUs (AMD EPYC).", "Our DFT code, r²SCAN single point with density of states (10 atoms, 162 k-points, 1,296-point k-mesh for the density of states, spin-polarised): 29 s on 16 vCPUs (AMD EPYC).", "Our DFT code, r²SCAN+SOC single point with density of states (10 atoms, 162 k-points, 1,296-point k-mesh for the density of states): 81 s on 16 vCPUs (AMD EPYC).", "Together these used 8.9 vCPU-hours."]}}